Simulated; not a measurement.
{"series": "Ions by the loss of F from RuH₄₋ₙFₙ, in the gas", "what_changes": "the number of H ligands that F replaces, n", "about": "These values are gathered from the members' own records, and the series may have further members that aren't given here. A pair of members is compared in the methods that have both. The methods disagree on it if two put it in opposite orders, each by more than any stated margin, and it's otherwise too close to tell if one is within that margin. Signs are counted likewise. A percentage is null where the mean size is within the margin. Agreement between methods doesn't show that they're right.", "quantities": [{"quantity": "the threshold at 0 K of dissociative attachment, with the electron on what is lost, in eV", "methods_and_checks": ["A threshold is the least energy that an electron has to bring for the parts at rest, with no barrier or resonance calculated, and a negative one means that the step gives out energy. Single points in PySCF, in a triple-zeta basis with diffuse functions (quadruple zeta for CCSD(T)), on ωB97X-D3(BJ) structures, with a shared spin–orbit shift and, unless the value is vertical, zero-point energy. A member may never have been made. Each ion has the lowest form that any start reached. Other isomers weren't searched for, and may lie lower. Thresholds of attachment aren't checked against measurements."], "members": [{"member": "e⁻ + RuH2F2 → RuH2F + F⁻", "note": "The methods disagree on the spin of RuH2F: in CCSD(T) the quartet, at the anion's structure, is 0.06 eV below the relaxed doublet that is given, in electronic energy. One start of RuH2F rearranged or fell apart, and ended 0.3 eV lower in the search's def2-SVP. The values are for the intact form.", "ωB97M-V": 1.39, "PBE0-D3(BJ)": 1.59, "r²SCAN-D4": 1.82, "B2GP-PLYP-D3(BJ)": 1.51, "CCSD(T)": 1.57}, {"member": "e⁻ + RuHF3 → RuHF2 + F⁻", "note": "The methods disagree on the spin of RuHF3: the triplet is lower in PBE0-D3(BJ) and r²SCAN-D4, by up to 0.10 eV. The relaxed RuHF3 is taken as the singlet in every method.", "ωB97M-V": -0.14, "PBE0-D3(BJ)": -0.19, "r²SCAN-D4": 0.01, "B2GP-PLYP-D3(BJ)": -0.24, "CCSD(T)": -0.23}, {"member": "e⁻ + RuF4 → RuF3 + F⁻", "ωB97M-V": -0.06, "PBE0-D3(BJ)": 0.24, "r²SCAN-D4": 0.68, "B2GP-PLYP-D3(BJ)": 0.09, "CCSD(T)": 0.16}], "agreement": {"margin": 0.05, "all methods": {"on_each_member's_sign": {"agree": 1, "disagree": 1, "too_close_to_tell": 1}, "on_each_pair's_order": {"agree": 3, "disagree": 0}}, "PBE0-D3(BJ) against ωB97M-V": {"on_each_member's_sign": {"agree": 2, "disagree": 1}, "on_each_pair's_order": {"agree": 3, "disagree": 0}, "mean_difference": 0.15, "mean_absolute_difference_as_percent_of_the_mean_size": 34.6, "mean_absolute_difference_in_changes_between_members_as_percent_of_their_mean_size": 22.9}, "r²SCAN-D4 against ωB97M-V": {"on_each_member's_sign": {"agree": 1, "disagree": 1, "too_close_to_tell": 1}, "on_each_pair's_order": {"agree": 3, "disagree": 0}, "mean_difference": 0.44, "mean_absolute_difference_as_percent_of_the_mean_size": 83.0, "mean_absolute_difference_in_changes_between_members_as_percent_of_their_mean_size": 38.6}, "B2GP-PLYP-D3(BJ) against ωB97M-V": {"on_each_member's_sign": {"agree": 2, "disagree": 1}, "on_each_pair's_order": {"agree": 3, "disagree": 0}, "mean_difference": 0.0567, "mean_absolute_difference_as_percent_of_the_mean_size": 23.3, "mean_absolute_difference_in_changes_between_members_as_percent_of_their_mean_size": 16.3}, "CCSD(T) against ωB97M-V": {"on_each_member's_sign": {"agree": 2, "disagree": 1}, "on_each_pair's_order": {"agree": 3, "disagree": 0}, "mean_difference": 0.103, "mean_absolute_difference_as_percent_of_the_mean_size": 30.8, "mean_absolute_difference_in_changes_between_members_as_percent_of_their_mean_size": 20.3}}}, {"quantity": "the threshold at 0 K of dissociative ionisation, in eV", "methods_and_checks": ["A threshold is the least energy that an electron has to bring for the parts at rest, with no barrier or resonance calculated, and a negative one means that the step gives out energy. Single points in PySCF, in a triple-zeta basis with diffuse functions (quadruple zeta for CCSD(T)), on ωB97X-D3(BJ) structures, with a shared spin–orbit shift and, unless the value is vertical, zero-point energy. A member may never have been made. Each ion has the lowest form that any start reached. Other isomers weren't searched for, and may lie lower. The check that follows covers only the members that are marked as within it. On 16 measured thresholds of dissociative ionisation (of halomethanes, three hydrides and three carbonyls), ωB97M-V is off by a mean of 0.25 eV (2.1%), which passes the limit of 3% that was set beforehand, as do its trends."], "members": [{"member": "e⁻ + RuH2F2 → RuH2F⁺ (rearranged) + F + 2 e⁻", "note": "RuH2F⁺ has 1 new H–H contact at a bonding distance (0.77 Å). So this value isn't comparable with an intact ion's.", "ωB97M-V": 13.07, "PBE0-D3(BJ)": 13.09, "r²SCAN-D4": 13.56, "B2GP-PLYP-D3(BJ)": 13.05, "CCSD(T)": 13.15}, {"member": "e⁻ + RuHF3 → RuHF2⁺ + F + 2 e⁻", "note": "The methods disagree on the spin of RuHF3: the triplet is lower in PBE0-D3(BJ) and r²SCAN-D4, by up to 0.10 eV. The relaxed RuHF3 is taken as the singlet in every method.", "ωB97M-V": 13.77, "PBE0-D3(BJ)": 13.57, "r²SCAN-D4": 13.63, "B2GP-PLYP-D3(BJ)": 13.69, "CCSD(T)": 13.76}, {"member": "e⁻ + RuF4 → RuF3⁺ + F + 2 e⁻", "note": "The methods disagree on the spin of RuF3⁺: the quintet is lower in PBE0-D3(BJ) and r²SCAN-D4, by up to 0.10 eV. The relaxed RuF3⁺ is taken as the triplet in every method.", "ωB97M-V": 13.99, "PBE0-D3(BJ)": 14.06, "r²SCAN-D4": 14.31, "B2GP-PLYP-D3(BJ)": 14.03, "CCSD(T)": 14.19}], "agreement": {"margin": 0.05, "all methods": {"on_each_member's_sign": {"agree": 3, "disagree": 0}, "on_each_pair's_order": {"agree": 3, "disagree": 0}}, "PBE0-D3(BJ) against ωB97M-V": {"on_each_member's_sign": {"agree": 3, "disagree": 0}, "on_each_pair's_order": {"agree": 3, "disagree": 0}, "mean_difference": -0.0367, "mean_absolute_difference_as_percent_of_the_mean_size": 0.7, "mean_absolute_difference_in_changes_between_members_as_percent_of_their_mean_size": 29.3}, "r²SCAN-D4 against ωB97M-V": {"on_each_member's_sign": {"agree": 3, "disagree": 0}, "on_each_pair's_order": {"agree": 3, "disagree": 0}, "mean_difference": 0.223, "mean_absolute_difference_as_percent_of_the_mean_size": 2.3, "mean_absolute_difference_in_changes_between_members_as_percent_of_their_mean_size": 68.5}, "B2GP-PLYP-D3(BJ) against ωB97M-V": {"on_each_member's_sign": {"agree": 3, "disagree": 0}, "on_each_pair's_order": {"agree": 3, "disagree": 0}, "mean_difference": -0.02, "mean_absolute_difference_as_percent_of_the_mean_size": 0.3, "mean_absolute_difference_in_changes_between_members_as_percent_of_their_mean_size": 13.0}, "CCSD(T) against ωB97M-V": {"on_each_member's_sign": {"agree": 3, "disagree": 0}, "on_each_pair's_order": {"agree": 3, "disagree": 0}, "mean_difference": 0.09, "mean_absolute_difference_as_percent_of_the_mean_size": 0.7, "mean_absolute_difference_in_changes_between_members_as_percent_of_their_mean_size": 22.8}}}, {"quantity": "the threshold at 0 K of dissociative attachment, with the electron on what remains, in eV", "methods_and_checks": ["A threshold is the least energy that an electron has to bring for the parts at rest, with no barrier or resonance calculated, and a negative one means that the step gives out energy. Single points in PySCF, in a triple-zeta basis with diffuse functions (quadruple zeta for CCSD(T)), on ωB97X-D3(BJ) structures, with a shared spin–orbit shift and, unless the value is vertical, zero-point energy. A member may never have been made. Each ion has the lowest form that any start reached. Other isomers weren't searched for, and may lie lower. Thresholds of attachment aren't checked against measurements."], "members": [{"member": "e⁻ + RuH2F2 → RuH2F⁻ + F", "ωB97M-V": 2.65, "PBE0-D3(BJ)": 2.79, "r²SCAN-D4": 3.08, "B2GP-PLYP-D3(BJ)": 2.69, "CCSD(T)": 2.72}, {"member": "e⁻ + RuHF3 → RuHF2⁻ + F", "note": "The methods disagree on the spin of RuHF3: the triplet is lower in PBE0-D3(BJ) and r²SCAN-D4, by up to 0.10 eV. The relaxed RuHF3 is taken as the singlet in every method.", "ωB97M-V": 1.17, "PBE0-D3(BJ)": 1.18, "r²SCAN-D4": 1.48, "B2GP-PLYP-D3(BJ)": 1.17, "CCSD(T)": 1.12}, {"member": "e⁻ + RuF4 → RuF3⁻ + F", "ωB97M-V": 0.29, "PBE0-D3(BJ)": 0.67, "r²SCAN-D4": 1.3, "B2GP-PLYP-D3(BJ)": 0.43, "CCSD(T)": 0.39}], "agreement": {"margin": 0.05, "all methods": {"on_each_member's_sign": {"agree": 3, "disagree": 0}, "on_each_pair's_order": {"agree": 3, "disagree": 0}}, "PBE0-D3(BJ) against ωB97M-V": {"on_each_member's_sign": {"agree": 3, "disagree": 0}, "on_each_pair's_order": {"agree": 3, "disagree": 0}, "mean_difference": 0.177, "mean_absolute_difference_as_percent_of_the_mean_size": 12.9, "mean_absolute_difference_in_changes_between_members_as_percent_of_their_mean_size": 15.7}, "r²SCAN-D4 against ωB97M-V": {"on_each_member's_sign": {"agree": 3, "disagree": 0}, "on_each_pair's_order": {"agree": 3, "disagree": 0}, "mean_difference": 0.583, "mean_absolute_difference_as_percent_of_the_mean_size": 42.6, "mean_absolute_difference_in_changes_between_members_as_percent_of_their_mean_size": 29.7}, "B2GP-PLYP-D3(BJ) against ωB97M-V": {"on_each_member's_sign": {"agree": 3, "disagree": 0}, "on_each_pair's_order": {"agree": 3, "disagree": 0}, "mean_difference": 0.06, "mean_absolute_difference_as_percent_of_the_mean_size": 4.4, "mean_absolute_difference_in_changes_between_members_as_percent_of_their_mean_size": 5.9}, "CCSD(T) against ωB97M-V": {"on_each_member's_sign": {"agree": 3, "disagree": 0}, "on_each_pair's_order": {"agree": 3, "disagree": 0}, "mean_difference": 0.04, "mean_absolute_difference_as_percent_of_the_mean_size": 5.4, "mean_absolute_difference_in_changes_between_members_as_percent_of_their_mean_size": 6.4}}}]}